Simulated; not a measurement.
{"material": "amorphous Sn₄₄Ga₂₉Si₂₇ oxide", "family": "amorphous oxide semiconductors", "design": {"base": "Sn", "second": "Ga", "second_percent": 29, "third": "Si", "third_percent": 27, "fourth": null, "fourth_percent": 0}, "nominal_atomic_percent": {"Ga": 10.16, "O": 64.97, "Si": 9.46, "Sn": 15.41}, "method": "One cell of this glass, which learned potentials quenched from the melt and DFT then relaxed. One cell's values scatter about the glass's. Springs kept the hot anions from pairing. So fast a quench leaves more disorder than a real glass has, and the composition may really crystallise or unmix. VASP then calculated the cells in r²SCAN+rVV10 at one k-point, without spin. A cell counts as relaxed if no force is over 0.15 eV/Å. A learned potential proposes how the ions follow a strain or a field, and directions in which it slides are pinned. That can leave one cell's modulus a fifth too high. The moduli are Voigt's averages, an upper bound. Neighbours are counted within 1.32 times the cation's usual distance to its three nearest anions, and their means are over the cations. The mean bond length averages each kind of bond's median. The formation energy is from the elements' crystals and molecules, whose runs had their own cutoff and k-meshes, with no correction. The electrons' responses are plain r²SCAN's. The spectrum is of independent electrons on a finer mesh, with the empty bands raised by HSE06's shift. Tauc's line is fitted where α is 30,000 to 200,000 per cm, and no gap is given where it ends well below the cells' lowest transitions. The index is at 633 nm, from ε∞ in a finite field, with that spectrum's dispersion.", "check_against_measurements": {"summary": "Against measurements on dense films and bulk glasses of oxides and oxynitrides, this method's mean error, and its root-mean-square error in a change, were: density 1% low and 5% (45 cases); Young's modulus 18% low and 21% (29 cases); index 1% high and 3% (34 cases); dielectric constant κ 3% low and 37% (76 cases); Tauc gap 13% low and 23% (31 cases, and 1 with no value). Over amorphous materials of all sorts, they were 1% high and 2% for 50 bond lengths, and 1% high and 13% for 53 coordination numbers. No formation energy or thermal conductivity was compared.", "properties": {"density": {"bar": "met", "least_change_taken_as_resolved": "12%"}, "Young's modulus": {"bar": "missed, with an error in a change of 21% (23% among films), against a bar of 11% and 64% for predicting no change", "least_change_taken_as_resolved": "26%"}, "refractive index": {"bar": "missed, with an error in a change of 4.1% among films, against a bar of 3.5% and 19% for predicting no change", "least_change_taken_as_resolved": "7%"}, "dielectric constant κ": {"bar": "missed, with an error in a change of 37% (45% among films), against a bar of 15% and 90% for predicting no change", "least_change_taken_as_resolved": "57%"}, "mean bond length": {"bar": "missed, with an error in a change of 2.7% among films, against a bar of 2% and 22% for predicting no change", "least_change_taken_as_resolved": "4%"}, "mean coordination number": {"bar": "missed, with an error in a change of 13% (15% among films), against a bar of 10% and 69% for predicting no change", "least_change_taken_as_resolved": "17%"}}}, "atoms_in_the_cell": {"Ga": 10, "O": 65, "Si": 9, "Sn": 16}, "density_g_per_cm3": 5.23, "youngs_modulus_gpa": 112.287, "mean_coordination": 4.943, "mean_bond_length_angstrom": 1.928, "formation_energy_ev_per_atom": -2.098, "static_dielectric_constant": 10.67, "refractive_index": 1.89, "bulk_modulus_gpa": 103.231, "shear_modulus_gpa": 42.574, "electronic_dielectric_constant": 3.451, "hse06_gap_between_levels_at_gamma_ev": 2.814, "failures": [], "structure_from_the_learned_potential": {"cubic_cell_side_angstrom": 10.747, "positions_angstrom": {"Ga": [[1.294, 4.616, 3.777], [2.594, 9.492, 10.524], [7.697, 1.12, 4.64], [1.538, 7.871, 2.81], [6.887, 5.277, 2.011], [9.483, 6.417, 2.408], [2.283, 1.344, 4.775], [9.697, 6.327, 5.455], [3.003, 8.786, 7.543], [10.136, 10.311, 2.752]], "O": [[9.764, 0.247, 7.79], [1.073, 4.094, 10.343], [4.024, 9.087, 9.101], [5.934, 2.171, 0.235], [0.83, 9.66, 9.816], [0.624, 9.244, 3.805], [10.488, 1.219, 2.073], [5.529, 7.425, 0.065], [6.415, 7.542, 5.204], [8.439, 8.537, 10.016], [5.063, 1.105, 2.519], [5.67, 6.249, 7.294], [1.138, 2.291, 7.459], [6.207, 2.198, 4.84], [0.228, 1.66, 10.158], [8.871, 3.481, 0.493], [9.027, 7.315, 4.048], [8.546, 4.765, 2.799], [8.283, 6.543, 6.785], [9.301, 2.85, 7.271], [5.214, 0.632, 8.455], [0.542, 0.771, 5.27], [2.682, 0.455, 9.47], [7.791, 6.847, 1.612], [3.925, 0.769, 5.657], [7.511, 1.049, 6.663], [1.613, 3.052, 4.85], [0.252, 5.368, 8.236], [10.569, 4.746, 5.153], [1.562, 8.351, 1.008], [3.811, 5.81, 1.229], [8.925, 9.032, 6.213], [9.122, 2.384, 4.423], [4.452, 3.466, 6.083], [7.977, 1.665, 9.219], [9.551, 8.993, 1.639], [10.23, 6.413, 0.568], [6.712, 9.265, 2.543], [7.642, 1.603, 2.348], [6.143, 10.045, 10.475], [0.57, 6.297, 3.104], [5.48, 5.856, 3.235], [2.438, 1.043, 2.963], [3.575, 3.0, 8.673], [4.081, 5.54, 9.481], [4.079, 8.91, 6.132], [6.209, 10.257, 5.022], [3.159, 2.495, 0.796], [10.241, 7.711, 8.617], [2.636, 5.062, 7.152], [6.052, 3.351, 8.165], [6.171, 4.893, 0.268], [8.825, 10.415, 4.112], [0.366, 7.335, 6.227], [0.466, 3.667, 2.298], [5.956, 3.551, 2.495], [3.63, 10.365, 0.996], [3.251, 4.738, 3.624], [2.085, 7.428, 8.307], [3.924, 9.837, 3.658], [1.504, 9.917, 7.151], [3.181, 7.36, 3.329], [6.876, 4.878, 5.34], [6.522, 9.038, 7.977], [8.303, 4.966, 9.132]], "Si": [[3.893, 6.04, 2.816], [3.742, 0.185, 2.48], [4.59, 10.03, 5.12], [4.895, 5.96, 0.015], [0.681, 6.902, 7.796], [8.649, 1.462, 7.795], [5.546, 9.794, 9.015], [6.754, 6.278, 6.12], [6.158, 2.045, 1.88]], "Sn": [[0.045, 9.61, 5.767], [7.551, 8.789, 4.257], [1.771, 3.906, 8.46], [0.846, 0.58, 8.626], [5.572, 1.849, 6.766], [4.132, 1.665, 10.038], [1.224, 2.307, 0.976], [9.264, 2.886, 2.448], [7.021, 8.54, 0.771], [9.974, 4.848, 10.109], [4.519, 4.734, 7.743], [7.259, 3.423, 9.829], [10.592, 2.763, 5.794], [8.356, 8.29, 8.001], [10.42, 8.342, 10.712], [5.356, 4.018, 4.378]]}}, "structure_relaxed_by_dft": {"cubic_cell_side_angstrom": 10.729, "positions_angstrom": {"Ga": [[1.297, 4.614, 3.778], [2.593, 9.462, 10.496], [7.686, 1.125, 4.634], [1.546, 7.866, 2.808], [6.88, 5.264, 2.001], [9.471, 6.428, 2.4], [2.275, 1.334, 4.771], [9.684, 6.324, 5.446], [2.996, 8.766, 7.536], [10.135, 10.293, 2.759]], "O": [[9.75, 0.245, 7.776], [1.088, 4.114, 10.353], [4.022, 9.058, 9.092], [5.924, 2.166, 0.232], [0.806, 9.671, 9.814], [0.653, 9.239, 3.818], [10.47, 1.216, 2.052], [5.502, 7.415, 0.057], [6.409, 7.526, 5.2], [8.424, 8.53, 10.006], [5.054, 1.106, 2.526], [5.667, 6.227, 7.296], [1.133, 2.298, 7.444], [6.183, 2.195, 4.822], [0.25, 1.702, 10.125], [8.849, 3.478, 0.491], [9.015, 7.319, 4.041], [8.543, 4.764, 2.791], [8.274, 6.521, 6.781], [9.274, 2.849, 7.258], [5.199, 0.623, 8.427], [0.525, 0.772, 5.266], [2.683, 0.447, 9.437], [7.77, 6.844, 1.598], [3.915, 0.754, 5.661], [7.492, 1.041, 6.65], [1.619, 3.048, 4.838], [0.237, 5.344, 8.215], [10.552, 4.741, 5.151], [1.578, 8.319, 0.993], [3.796, 5.798, 1.224], [8.907, 9.02, 6.217], [9.112, 2.384, 4.414], [4.425, 3.46, 6.06], [7.961, 1.662, 9.211], [9.568, 8.949, 1.657], [10.215, 6.402, 0.565], [6.687, 9.255, 2.531], [7.635, 1.586, 2.348], [6.131, 10.042, 10.457], [0.572, 6.294, 3.106], [5.482, 5.849, 3.22], [2.422, 1.048, 2.945], [3.565, 2.984, 8.658], [4.054, 5.515, 9.456], [4.066, 8.866, 6.115], [6.191, 10.234, 5.008], [3.169, 2.487, 0.797], [10.224, 7.688, 8.61], [2.609, 5.064, 7.137], [6.037, 3.342, 8.139], [6.155, 4.883, 0.253], [8.813, 10.395, 4.11], [0.376, 7.329, 6.219], [0.464, 3.668, 2.302], [5.966, 3.54, 2.488], [3.626, 10.357, 0.982], [3.261, 4.724, 3.621], [2.077, 7.416, 8.33], [3.896, 9.82, 3.65], [1.507, 9.902, 7.14], [3.189, 7.35, 3.338], [6.862, 4.861, 5.325], [6.513, 9.014, 7.96], [8.287, 4.974, 9.116]], "Si": [[3.892, 6.031, 2.81], [3.733, 0.191, 2.471], [4.575, 9.998, 5.11], [4.872, 5.944, 0.006], [0.686, 6.876, 7.785], [8.629, 1.455, 7.781], [5.538, 9.777, 8.994], [6.746, 6.259, 6.115], [6.153, 2.031, 1.873]], "Sn": [[0.04, 9.596, 5.771], [7.531, 8.776, 4.241], [1.768, 3.902, 8.465], [0.848, 0.59, 8.609], [5.551, 1.84, 6.749], [4.132, 1.649, 10.02], [1.233, 2.314, 0.991], [9.247, 2.881, 2.442], [6.992, 8.526, 0.762], [9.959, 4.838, 10.095], [4.497, 4.722, 7.714], [7.24, 3.425, 9.8], [10.576, 2.769, 5.788], [8.338, 8.262, 7.991], [10.407, 8.324, 10.69], [5.341, 4.012, 4.361]]}}, "run_times": ["melt and quench on the learned potential PET-MAD-S 1.6 (with VASP's single points, to correct its pressure), 6 runs (97 to 100 atoms): 1,839 to 3,565 s each on 16 vCPUs (AMD EPYC, Intel Xeon).", "r²SCAN+rVV10 relaxation in VASP, 6 runs (97 to 100 atoms): 469 to 2,550 s each on 16 vCPUs (AMD EPYC, Intel Xeon).", "r²SCAN response to a field in VASP, 4 runs (97 to 100 atoms): 950 to 2,567 s each on 16 vCPUs (AMD EPYC, Intel Xeon).", "r²SCAN+rVV10 force constants in VASP, 4 runs (97 to 100 atoms): 1,359 to 1,531 s each on 16 vCPUs (AMD EPYC).", "r²SCAN+rVV10 elastic constants in VASP, 6 runs (97 to 100 atoms): 1,904 to 2,618 s each on 16 vCPUs (AMD EPYC, Intel Xeon).", "HSE06 levels in VASP, 4 runs (97 to 100 atoms): 180 to 293 s each on 16 vCPUs (AMD EPYC, Intel Xeon).", "r²SCAN optical spectrum in VASP, 4 runs (97 to 100 atoms): 941 to 1,795 s each on 16 vCPUs (AMD EPYC, Intel Xeon)."]}